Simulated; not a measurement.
{"property": "adsorption energy", "adsorbate": "O2", "adsorbate_name": "oxygen", "adsorbate_formula": "O2", "surface": "bare monoclinic HfO₂(-111)", "series": ["Adsorption of light diatomic gases on bare monoclinic HfO₂(-111), changing the molecule", "Adsorption of oxidants on bare monoclinic HfO₂(-111), changing the oxidant", "Adsorption of O2 on bare oxides, changing the oxide", "Adsorption of O2 on bare HfO₂, changing its form and face", "Adsorption of O2 on monoclinic HfO₂(-111), changing how the surface is ended"], "definition": "The energy of the slab with one adsorbate, less those of the relaxed clean slab and the free adsorbate, so that a negative one means binding. It has no zero-point, thermal or spin–orbit term.", "method": "Plane-wave PAW DFT, with a dipole correction and Gaussian smearing of 0.01 eV, extrapolated to none. r²SCAN+rVV10 relaxed the slabs at a cutoff of 570 eV with the Γ point. rev-vdW-DF2, RPBE-D3, HSE06-D3 and ωB97M-V are self-consistent single points on those structures, at 510 eV (570 for ωB97M-V). D3 is the dftd3 library's, with zero damping for RPBE and Becke–Johnson damping for HSE06. The free adsorbate is in a box, at Γ. The DFT code's cutoffs are the middle of a smooth edge, and its single points have its search for lower electronic states. Its runs with the adsorbate are spin-polarised, with a free moment.", "slab": "The slab was cut from the bulk crystal, with 3 trilayers, of which the lowest is held. Its back is bare and relaxed. Its cell has 72 O and 36 Hf, and one adsorbate on one side, which is 0.76 per nm².", "search": "The learned potential PET-MAD with D3 proposed poses from 80 starts and 24 further moves. DFT took a few steps in 21 trials, starting with 0 or 2 unpaired electrons, and went on to relax 3. The search was for the whole molecule, and didn't look for its reactions, whose products may lie much lower. Starts were put in contact, so a barrier may lie between the gas and a structure here.", "known_errors": "Against 25 measured energies of small molecules on bare MgO, TiO₂ and ZnO, r²SCAN+rVV10 passed our check. It missed them by 0.12 eV on average (20% of their mean), always binding too strongly, and changes between like cases by 0.08 eV (23%). The other methods' errors in the energies were 9% in rev-vdW-DF2, 17% in RPBE-D3, 24% in HSE06-D3 and 19% in ωB97M-V. None of those adsorbates was a radical or a reactive fragment, so this case counts as unchecked. In 76 adsorptions of molecules on silicon and, less often, its oxide and nitride, mostly weak ones, the mean differences from our values corrected to CCSD(T) were 8% (0.05 eV) for r²SCAN+rVV10, 10% for rev-vdW-DF2, 12% for ωB97M-V, 15% for RPBE-D3 and 17% for HSE06-D3. In 70 random cases, two searches that were at least as thorough as this one differed by over 0.05 eV in five (by up to 1.2 eV, or about 50%), and in a sixth only one of them found a minimum with the molecule whole. So a lower structure is missed in a few per cent or more. In 25 cases, 1.3 to 2 times the area moved the energy by 0.02 eV on average (1%), and 0.19 at most. In 27 cases on nine crystalline faces, a slab half as thick again moved it by 0.01 eV on average (1%) and 0.08 at most, but on rutile TiO₂(110) the thickness moved it by up to 0.3 eV (12%).", "adsorption_energy_eV": {"r²SCAN+rVV10": -0.3, "rev-vdW-DF2": -0.21, "RPBE-D3": -0.09, "HSE06-D3": -0.19, "ωB97M-V": -0.26}, "agreement": "The 5 functionals agree on the sign. They span 0.21 eV, or 70% of r²SCAN+rVV10's value.", "in_r²SCAN+rVV10": {"geometry": {"about": "A bond here is a distance within 0.4 Å of the sum of two covalent radii, or 0.3 Å with H.", "binding": "1 of its O is bonded to 1 Hf of the surface.", "bonds_to_the_surface": {"adsorbate O to surface Hf (which had bonds to 6 O)": {"ang": [2.58], "bond_index_ICOBI": [0.15]}}, "height_of_its_lowest_O_over_the_outermost_O_ang": 1.39, "its_most_changed_bonds_free_and_adsorbed_ang": {"O–O": [[1.205, 1.207]]}, "largest_move_in_the_slab_but_for_H_ang": {"Hf": 0.03}, "shortest_distance_to_its_periodic_images_ang": 11.31}, "parts_of_the_energy_eV": {"straining_the_slab": 0.01, "straining_the_adsorbate": 0.0, "joining_the_two_in_those_shapes": -0.31}, "rVV10's_term_within_the_whole_eV": -0.13, "bader_charges_e": {"net_on_the_adsorbate's_atoms": -0.02, "at_its_closest_bonds_before_and_after": {"adsorbate O": [0.0, -0.1], "surface Hf (which had bonds to 6 O)": [2.69, 2.71]}}, "dipole_of_the_free_adsorbate_debye": 0.0, "shift_of_the_vacuum_level_on_adsorption_eV": -0.15, "moments_muB": {"free_adsorbate": 2.0, "clean_slab": 0.0, "slab_with_the_adsorbate": 2.0, "of_which_on_the_adsorbate_by_hirshfeld": 1.93}, "vibrations": {"about": "Harmonic and unscaled. The slab is fixed. Modes against the surface are rough, and those under 100 cm⁻¹ aren't listed.", "free_per_cm": [1627], "adsorbed_per_cm": [1590, 178, 107], "change_of_zero_point_energy_on_adsorption_eV": 0.03}, "other_relaxed_structures": [{"binding": "Its O is near enough to the surface's Hf for a long or partial bond.", "closest_bonds": ["adsorbate O to surface Hf (which had bonds to 6 O), 2.82 Å"], "energy_from_the_same_zero_eV": -0.24}], "structure": {"about": "In Å, from the slab's nearest atom, with z along the outward normal.", "cell_ang": [[11.87, 0.0, 0.0], [-4.945, 11.033, 0.0], [0.0, 0.0, 26.0]], "adsorbate": ["O 0.52 0.15 2.52", "O 1.13 1.05 3.05"], "nearest_atoms_of_the_slab": ["Hf 0.00 0.00 0.00", "O 2.12 3.05 1.13", "O -0.60 2.08 0.58", "O 2.02 0.57 -0.03", "O -1.20 -1.55 0.68", "O 1.24 -1.75 0.18", "Hf 0.61 3.93 0.22", "Hf 3.15 -1.21 -0.32", "Hf 3.21 2.24 -0.30", "O -2.03 0.46 -0.80"]}}, "orbital_levels_from_the_vacuum_eV": {"about": "A thin slab's edges differ from a thick crystal's, and may be those of either face. An empty level within 1.2 eV of the vacuum is left out.", "r²SCAN+rVV10": {"clean_slab_over_the_whole_zone": {"highest_filled": -6.84, "lowest_empty": -2.36}, "free_adsorbate": {"highest_filled": -7.38, "lowest_empty": -3.94}, "clean_slab_on_the_mesh": {"highest_filled": -6.86, "lowest_empty": -2.3}, "with_the_adsorbate_on_the_mesh": {"highest_filled": -6.71, "lowest_empty": -4.93, "shares_of_those_on_the_adsorbate": [0.0, 0.94]}}, "HSE06": {"clean_slab_over_the_whole_zone": {"highest_filled": -7.52, "lowest_empty": -1.91}, "free_adsorbate": {"highest_filled": -8.58, "lowest_empty": -3.29}, "with_the_adsorbate_on_the_mesh": {"highest_filled": -7.38, "lowest_empty": -4.25, "shares_of_those_on_the_adsorbate": [0.0, 0.94]}}}, "runs_below": "They are those on the slab with its adsorbate, and any that ran out of memory. The references' had like inputs, and are left out with their warnings. The first steps were stopped after six on purpose, which the DFT code can call a failure.", "run_times": ["search for poses with the learned potential PET-MAD-S 1.6.0 and D3 (110 atoms): 655 s on 16 vCPUs (AMD EPYC).", "r²SCAN+rVV10 first steps from several poses in the DFT code, 5 runs (110 atoms): 436 to 836 s each on 8 vCPUs (AMD EPYC).", "r²SCAN+rVV10 relaxation, 3 runs (110 atoms): 339 to 598 s each on 8 vCPUs (AMD EPYC, Intel Xeon).", "r²SCAN+rVV10 forces at displaced structures, for vibrations, in the DFT code (110 atoms): 617 s on 8 vCPUs (AMD EPYC).", "r²SCAN+rVV10 single point, 2 runs (110 atoms): 1,033 to 1,069 s each on 8 vCPUs (AMD EPYC, Intel Xeon).", "rev-vdW-DF2 and RPBE single points (110 atoms): 562 s on 8 vCPUs (AMD EPYC).", "run in the DFT code that needed more memory, 2 runs: 886 to 1,255 s each on 8 vCPUs (AMD EPYC).", "HSE06 single point (110 atoms): 4,852 s on 16 vCPUs (Intel Xeon).", "ωB97M-V single point (110 atoms): 3,935 s on 16 vCPUs (AMD EPYC)."]}